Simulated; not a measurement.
{"formula": "Ba6SbSe4", "space_group": "Cmcm", "property": "magnetic ground state among collinear orders", "method": {"name": "r²SCAN+rVV10", "program": "dft", "known_error": "On metals with no moment on V to Ni or in an f shell in our tests, it told rightly whether a magnet has a net moment or is an antiferromagnet in 4 of 7, gave moments to 7 of 18 that have no magnetic order, and made weak magnets' moments several times too large. Its competing phases and elements may have used one too. Put on one zero, their energies agreed within 0.13 meV per atom in nine of ten, but about one magnetic run in fifty ended in another state."}, "notes": ["The moments are spins alone, and a site's is that within a sphere whose radius is about 0.4 of its atom's shortest bond.", "A label such as Ba2 counts that element's sites, in the structure's order.", "The values with spin–orbit coupling rest on a further run, with no atom moved and the spins started along c. All the others leave it out.", "The polarisation is averaged over about 0.1 eV.", "r²SCAN+rVV10 can give a metal moments that are too large, or that the real one lacks, and can choose the wrong order."], "caution": "Some of these results are doubtful; see the notes after them.", "values": {"magnetic_order": "ferromagnetic", "kind_of_order_is_decided_in_this_method": false, "net_moment_μB_per_formula_unit": 0.98, "magnetisation_T": 0.027, "site_moments_μB": {"Ba2": 0.07, "Ba4": 0.05}, "with_spin_orbit": {"net_spin_moment_μB_per_formula_unit": 0.95}, "without_it_on_the_same_k_points": {"net_spin_moment_μB_per_formula_unit": 0.95}, "list_of_orders": [{"order": "parallel spins", "energy_meV_per_magnetic_atom": 0}, {"order": "no moments", "energy_meV_per_magnetic_atom": 66}]}, "structure": {"cell": {"a": 4.748, "b": 15.308, "c": 23.603}, "sites": [["Ba", "4a", 0, 0, 0], ["Ba", "4c", 0, 0.1732, 0.25], ["Ba", "8f", 0, 0.2727, 0.5858], ["Ba", "8f", 0, 0.4543, 0.1654], ["Sb", "4c", 0, 0.8403, 0.25], ["Se", "8f", 0, 0.0921, 0.1233], ["Se", "8f", 0, 0.3619, 0.0415]], "relaxed_in": "r²SCAN+rVV10", "starting_structure": "a calculated one from the Alexandria database"}, "ground_state": {"method": "r²SCAN+rVV10", "program": "dft", "energy_above_hull_meV_per_atom": 34}, "notes_on_the_results": {"notes": ["By their coarse meshes of k-points, the list's energies can be several meV off.", "The magnetic order is undecided, since a rougher run with opposed spins, which are slight within the atomic spheres, ended near or below parallel spins and wasn't followed up. The values are for the lowest of the other states.", "No state is clearly lower than this one, of those found from eight collinear starts. The list's distances and energies, per magnetic atom, are from rougher runs with fewer k-points, on the structure relaxed from parallel spins. With the two compared states relaxed and with the full k-points, the best other state lies 55 meV per magnetic atom higher. Most of the moment lies outside the spheres of the atoms that count as magnetic, so these energies aren't couplings between those atoms' spins. One rougher run, whose opposed spins are slight within the atomic spheres, ended 0.7 meV per magnetic atom below parallel spins, and isn't counted among the other states. So parallel spins may lead by less or not at all. The atoms that count as magnetic here are half of the Ba.", "It isn't a half-metal: the minority spin has a gap of 0.89 eV, but the Fermi level lies 0.09 eV above it.", "The ground state's bands, in r²SCAN+rVV10, touch or overlap only slightly, and that functional can close a real gap."]}}